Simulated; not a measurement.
{"material": "Fm-3m Co₂FeAl(111) on P6₃/mmc Tm(0001)", "family": "joints between two conductors", "design": {"substrate": "Tm", "film": "Co2FeAl", "fit": 1}, "method": "One abrupt interface between two stoichiometric slabs in vacuum, at 0 K, with the film strained to the substrate. Indices are on the axes of each space group's standard setting. Each crystal was relaxed beforehand in r²SCAN+rVV10 in VASP. The learned potential PET-MAD ranked its faces and endings, and with D3 chose the arrangement, and but for magnetic metals and some other magnets set the film's thinning and inner displacements and each slab's far face, which DFT holds as they are. r²SCAN+rVV10 in our DFT code (PAW, 480 eV, dipole correction) relaxed up to 6 Å on each side of the interface, and the same atoms of each slab alone, for up to three pairs of endings. The values are those of the pair with the highest work of separation less the cost of its two cuts, which is the potential's less what the bare slabs gain in DFT.", "check_against_measurements": {"summary": "The works were compared with published values for 30 pairs. The 6 pairs of solid elements, whose values rest on estimated surface energies, were 0.27 J/m² off (root mean square), but the 24 of a metal on a carbide, nitride or boride, mostly measured as liquid drops and then raised by 28% (the median by which the solid metals' calculated surface energies exceed their liquids' measured surface tensions), were 1.3 J/m² too high on average, and their differences hardly beat predicting none (1.15 against 1.26 J/m²). The work functions of 41 faces, nearly all of elements, were 0.31 eV off, and 0.11 eV too low on average. Works between other compounds, and the distance, are unchecked. About a fifth of the library was added after this comparison: most of its magnets, ordered alloys and semimetals, every crystal of over 24 atoms, and those with Pr, Nd or a noble gas.", "properties": {"work of separation": {"bar": "missed, with an error in a change of 1.18 J/m², against a bar of 0.45 and 1.44 for predicting no change", "least_change_taken_as_resolved": "1.45 J/m²"}, "contact potential": {"bar": "missed, with an error in a change of 0.41 eV, against a bar of 0.30 and 0.82 for predicting no change", "least_change_taken_as_resolved": "0.45 eV"}}}, "known_limit": "Where our DFT code holds a lanthanide's 4f shell in the core, it uses pslibrary's PAW files with an added f projector. That projector was set by agreement with VASP, so a repeat in VASP isn't wholly independent.", "warnings": ["The 4f electrons of Tm are held in the core, as for a trivalent atom, by pslibrary's PAW files with an added f projector that was set by agreement with VASP.", "Nothing tests how far the two crystals would react in time, or whether this interface could be grown. Other faces, endings or oxygen contents can give very different values."], "substrate": {"formula": "Tm", "space_group": "P6_3/mmc", "lattice_lengths_A": [3.548, 3.548, 5.491], "face": "(0001)", "cells_in_the_ending": 1, "outer_planes_before_relaxing": "Tm, Tm at 2.7 Å", "bare_work_function_eV": 3.42}, "film": {"formula": "Co2FeAl", "space_group": "Fm-3m", "lattice_lengths_A": [5.644, 5.644, 5.644], "face": "(111)", "cells_in_the_ending": 1, "outer_planes_before_relaxing": "Co, Fe at 0.8 Å, Co at 1.6 Å, Al at 2.4 Å", "on_the_relaxed_bare_face": "each element's outermost atom lies at a depth of 0.0 Å for Co, 0.8 Å for Fe and 2.3 Å for Al", "note": "The lattice lengths are the unstrained crystal's, and the bare levels the strained film's.", "bare_work_function_eV": 4.12}, "fit": "3 cells of Co₂FeAl(111) on 4 of Tm(0001), with [11-2] along [11-20], in 43.6 Å² and 68 atoms; the film is strained by +2.7% and +2.7% in the plane and −2.9% along its normal", "values": {"work_of_separation_J_per_m2": 4.26, "shortest_distance_across_A": 2.35, "contact_potential_eV": 0.7}, "standard_errors": {}, "definitions": {"work_of_separation_J_per_m2": "The energy to part the interface into two relaxed slabs, with the film still strained.", "shortest_distance_across_A": "The shortest distance between an atom of the substrate and one of the film.", "contact_potential_eV": "The film's work function less the substrate's, on the bare faces that join."}, "search": ["the learned potential PET-MAD, with D3's dispersion, relaxed 30 placings of 3 pairs of endings, and has a work of separation of 4.06 J/m² for this one", "Tm ends, before relaxing and in one cell of its face, in Tm, Tm at 2.7 Å", "Co₂FeAl ends, before relaxing and in one cell of its face, in Co, Fe at 0.8 Å, Co at 1.6 Å, Al at 2.4 Å", "the potential has no spin, and was given Y in place of Tm, Ni in place of Co and Cr in place of Fe", "in the search, ferromagnetic Co₂FeAl kept its bulk's structure throughout"], "other_endings": ["in the same DFT with Co₂FeAl ending in Fe, Co at 0.8 Å, Al at 1.6 Å, Co at 2.4 Å, which ranks 0.51 J/m² behind: contact potential +0.90 eV and work of separation 3.91 J/m², with a bare work function of 4.32 eV for Co₂FeAl and Fe–Tm nearest across (its joined cell's furthest atom, of Tm, moved 0.48 Å)", "in the same DFT with Co₂FeAl ending in Al, Co at 0.8 Å, Fe at 1.6 Å, Co at 2.4 Å, which ranks 0.78 J/m² behind: contact potential +1.16 eV and work of separation 3.55 J/m², with a bare work function of 4.59 eV for Co₂FeAl and Al–Tm nearest across (its joined cell's furthest atom, of Tm, moved 0.39 Å)"], "bonding": "shortest distance across 2.35 Å (Co–Tm, the film's atom first); contacts within 1.17 times their covalent radii and 0.7 Å of both atoms' shortest: Co–Tm 20.6 per nm² at 2.35–2.96 Å, Fe–Tm 16.1 per nm² at 2.68–3.05 Å", "structure": {"cell_A": [[7.096, 0.0, 0.0], [-3.548, 6.145, 0.0], [0.0, 0.0, 38.4]], "symbols": "Tm Tm Tm Tm Tm Tm Tm Tm Tm Tm Tm Tm Tm Tm Tm Tm Tm Tm Tm Tm Al Co Fe Co Al Co Fe Co Al Co Fe Co Al Co Fe Co Al Co Fe Co Al Co Fe Co Al Co Fe Co Al Co Fe Co Al Co Fe Co Al Co Fe Co Al Co Fe Co Al Co Fe Co", "substrate_atoms": 20, "positions_from_the_learned_potential_A": [[1.77, 1.01, 6.6], [0.0, 2.05, 9.38], [1.77, 1.02, 12.28], [0.08, 2.05, 15.14], [1.91, 0.45, 18.33], [0.0, 4.08, 6.6], [-1.77, 5.12, 9.38], [0.0, 4.1, 12.28], [-1.82, 5.05, 15.09], [-0.11, 4.08, 17.9], [5.32, 1.01, 6.6], [3.55, 2.05, 9.38], [5.32, 1.02, 12.28], [3.54, 2.05, 15.25], [5.52, 1.51, 18.38], [3.55, 4.08, 6.6], [1.77, 5.12, 9.38], [3.55, 4.1, 12.28], [1.76, 5.2, 15.16], [2.82, 4.04, 18.39], [4.62, 4.04, 31.8], [5.8, 1.99, 31.01], [-0.11, 4.04, 30.22], [4.62, 4.04, 29.43], [5.8, 1.99, 28.64], [-0.11, 4.04, 27.85], [4.62, 4.04, 27.06], [5.8, 1.99, 26.27], [-0.11, 4.04, 25.48], [4.62, 4.04, 24.69], [5.8, 1.99, 23.9], [-0.11, 4.04, 23.11], [4.62, 4.04, 22.32], [5.8, 1.99, 21.52], [-0.11, 4.04, 20.73], [4.62, 4.04, 19.94], [1.07, 6.09, 31.8], [2.25, 4.04, 31.01], [3.44, 6.09, 30.22], [1.07, 6.09, 29.43], [2.25, 4.04, 28.64], [3.44, 6.09, 27.85], [1.07, 6.09, 27.06], [2.25, 4.04, 26.27], [3.44, 6.09, 25.48], [1.07, 6.09, 24.69], [2.25, 4.04, 23.9], [3.44, 6.09, 23.11], [1.07, 6.09, 22.32], [2.25, 4.04, 21.52], [3.44, 6.09, 20.73], [1.07, 6.09, 19.94], [1.07, 1.99, 31.8], [-1.3, 6.09, 31.01], [3.44, 1.99, 30.22], [1.07, 1.99, 29.43], [-1.3, 6.09, 28.64], [3.44, 1.99, 27.85], [1.07, 1.99, 27.06], [-1.3, 6.09, 26.27], [3.44, 1.99, 25.48], [1.07, 1.99, 24.69], [-1.3, 6.09, 23.9], [3.44, 1.99, 23.11], [1.07, 1.99, 22.32], [-1.3, 6.09, 21.52], [3.44, 1.99, 20.73], [1.07, 1.99, 19.94]], "relaxed_positions_A": [[1.77, 1.01, 6.6], [0.0, 2.05, 9.38], [1.77, 1.02, 12.28], [0.05, 2.01, 15.04], [1.94, 0.57, 18.1], [0.0, 4.08, 6.6], [-1.77, 5.12, 9.38], [0.0, 4.1, 12.28], [-1.84, 5.09, 15.02], [-0.06, 4.09, 17.69], [5.32, 1.01, 6.6], [3.55, 2.05, 9.38], [5.32, 1.02, 12.28], [3.54, 2.05, 15.07], [5.53, 1.42, 18.12], [3.55, 4.08, 6.6], [1.77, 5.12, 9.38], [3.55, 4.1, 12.28], [1.76, 5.19, 15.03], [3.0, 4.09, 18.11], [4.66, 4.05, 31.47], [5.84, 2.0, 30.67], [-0.07, 4.05, 29.88], [4.66, 4.05, 29.09], [5.84, 2.0, 28.3], [-0.07, 4.05, 27.51], [4.66, 4.05, 26.72], [5.84, 2.0, 25.93], [-0.07, 4.05, 25.14], [4.66, 4.05, 24.32], [5.84, 2.0, 23.49], [-0.07, 4.05, 22.73], [4.67, 4.05, 21.94], [5.82, 1.97, 20.98], [-0.07, 4.05, 20.37], [4.84, 4.06, 19.57], [1.11, 6.1, 31.47], [2.29, 4.05, 30.67], [3.48, 6.1, 29.88], [1.11, 6.1, 29.09], [2.29, 4.05, 28.3], [3.48, 6.1, 27.51], [1.11, 6.1, 26.72], [2.29, 4.05, 25.93], [3.48, 6.1, 25.14], [1.11, 6.1, 24.32], [2.3, 4.05, 23.49], [3.48, 6.1, 22.69], [1.11, 6.09, 21.93], [2.34, 4.05, 20.98], [3.48, 6.1, 20.31], [1.03, 5.95, 19.57], [1.11, 2.0, 31.47], [-1.25, 6.1, 30.67], [3.48, 2.0, 29.88], [1.11, 2.0, 29.09], [-1.25, 6.1, 28.3], [3.48, 2.0, 27.51], [1.11, 2.0, 26.72], [-1.25, 6.1, 25.93], [3.48, 2.0, 25.14], [1.11, 2.0, 24.32], [-1.25, 6.1, 23.49], [3.48, 2.0, 22.68], [1.11, 2.01, 21.93], [-1.27, 6.14, 20.98], [3.48, 2.0, 20.29], [1.03, 2.16, 19.57]], "largest_force_eV_per_A": 0.031}, "run_times": ["structure search with the learned potential PET-MAD and D3 (68 atoms): 110 s on 16 vCPUs (AMD EPYC).", "r²SCAN+rVV10 relaxation of a slab in our DFT code, 9 runs (20 to 68 atoms): 55 to 4,121 s each on 16 vCPUs (AMD EPYC, Intel Xeon).", "r²SCAN+rVV10 single point of a slab in our DFT code, 6 runs (20 to 68 atoms): 27 to 1,452 s each on 16 vCPUs (AMD EPYC, Intel Xeon).", "r²SCAN+rVV10 single point of a slab in our DFT code (68 atoms): 4,812 s on 60 vCPUs (Intel Xeon).", "r²SCAN+rVV10 single point of a slab in our DFT code, with no result as it stopped with an error, 2 runs: 9,694 to 10,504 s each on 16 vCPUs (AMD EPYC)."]}